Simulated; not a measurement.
{"property": "XPS core-level shifts at a defect", "host": "bulk 2H-WSe₂", "formula": "WSe2", "space_group": "P6_3/mmc", "defect": "Ta on a site of W next to a vacancy of Se", "symbol": "Ta_W–v_Se(-1)", "charge": -1, "series": ["Core-level shifts of Ta in bulk 2H-WSe₂", "Core-level shifts of the host's atoms around a guest on a site of W next to a vacancy of Se in bulk 2H-WSe₂"], "method": "Every value is calculated by DFT, and not measured, in the plane-wave PAW program VASP 6.6.1. The cell has 120 sites, on the measured lattice (Schutte et al., Journal of Solid State Chemistry, 1987, doi:10.1016/0022-4596(87)90057-0), with one mean-value k-point, a cutoff of 320 eV and the PAW files Se_GW, Ta_pv and W_sv. The start is the lowest state of this charge in an earlier search of many sites, shapes and spins, in r²SCAN and HSE06. Its relaxation is in the meta-GGA r²SCAN, as a closed shell. That state's bonds, charges and core levels are used to choose at most three atoms, within 5.5 Å of the defect. On that structure, r²SCAN, the screened hybrid HSE06 and the GGA PBEsol give each one's binding energy as the difference of two total energies (ΔSCF), without and with a whole core hole. Its electron leaves the cell, the valence electrons relax, and the atoms and the other core electrons are held. The hole has no spin, and there is no spin–orbit coupling. Such an energy holds a constant of the PAW file, so only its shift is given, from a reference in the same supercell. Our own code aligns each cell with the perfect one by its far atoms' core levels, and takes out the potential of a charged defect's images, as Kumagai and Oba's point charges (Phys. Rev. B 89, 195205) in the crystal's calculated static permittivity. Bader charges are from critic2, with the smooth valence density summed in the whole density's basins, so they can differ from all-electron ones. The warm-ups start from neutral atoms' density, which in a charged cell draws a harmless warning from VASP's mixer (BRMIX).", "definitions": "A positive shift is to a higher binding energy. It's that between two peaks of one sample, with one Fermi level, in the limit of few defects. A defect that moves the Fermi level also moves all the peaks together, which isn't counted. A charged defect's own potential is counted, with no screening by free carriers or by a nearby defect of the other sign. The initial-state part is from the Kohn–Sham core level in the ground state, and the screening part is the rest, which is negative where the electrons screen the hole better than at the reference. The final state is the one that an SCF with a closed shell reached, and there are no satellites, widths or intensities. Few atoms lie beside a dilute defect, so a shift doesn't show that its peak could be seen. A small v is a vacancy.", "lab_check": "This method missed its lab check, whose mark was a mean miss of 25%. On 36 shifts of a host's atom with one or two known bonds changed, r²SCAN's mean miss was 0.63 eV, or 56% of the measured shifts' mean size (59% in HSE06 and 52% in PBEsol). Of the 34 that were measured at 0.3 eV or more, it gave 33 the right sign and 1 almost no shift, but it gave the smaller shift of Si–H in silicon the wrong sign. All are lines of O, C, Si, Ge or As, so no metal's line was checked, and none was measured at a lone defect in a bulk crystal. They are of the same bond at a surface, at an interface or in a film, where its strain, screening and charge differ. Our shift was too large in 13 of the 14 where our defect was charged (mostly O–H), and too small in 15 of the 22 where it was neutral. On 6 shifts between two forms of a guest, mostly in heavily doped or implanted samples, r²SCAN's mean miss was 2.55 eV (89%), with every sign right. Most of that miss is from two shifts in SiO₂ between forms of opposite charge, which it made about 2.5 times too large.", "known_error": "In our tests in r²SCAN, a cell about twice as large moved 35 shifts at 16 charged defects by a mean 0.02 eV (1.5% of their mean size) and at most 0.08, and 12 shifts at 6 neutral ones by a mean 0.04 eV (6%) and at most 0.15, at a deep defect in silicon. A cutoff of 600 eV with harder PAW files for the light elements moved 20 shifts by a mean 0.01 eV (0.7%). Like atoms' core levels in the perfect cells differ by up to 0.04 eV, and mostly by under 0.01, so a shift of under 0.1 eV means little. Searching 61 defects again, with three times the random moves, found a lower state at 7 of their 183 stable charges (4%).", "notes": ["In our test on one pair of gas molecules, the frozen core of this PAW file for Ta made the Ta 4f shift 16% larger than all-electron ΔSCF's in PySCF."], "lines": [{"line": "Ta 4f", "atom": "Ta1", "which": "the defect's own Ta", "neighbours_in_r²SCAN": "5 Se at 2.54 to 2.57 Å and 2 W at 3.09 Å", "Bader_charge_in_r²SCAN_e": 1.39, "against": "the line of Ta_W(-1) in the same crystal", "shift_eV": {"r²SCAN": 0.09, "HSE06": 0.11, "PBEsol": 0.09}, "agreement_between_methods": "The three methods don't settle the sign, as at least one is within 0.1 eV of zero. They span 0.02 eV.", "parts_in_r²SCAN_eV": {"initial_state": 0.13, "screening": -0.04}, "alignment_and_images_included_in_r²SCAN_eV": -0.08, "reference_sites_in_r²SCAN": [{"neighbours": "6 Se at 2.56 Å and 2 W at 3.30 Å", "Bader_charge_e": 1.51}]}, {"line": "Se 3d", "atom": "Se4", "which": "the Se whose bonds the defect changes most, or one of several such, which is on or near a site of its own, 2.5 Å from the nearest part of the defect", "neighbours_in_r²SCAN": "2 W at 2.50 Å and 1 Ta at 2.54 Å", "Bader_charge_in_r²SCAN_e": -0.62, "against": "the line of Se in the perfect crystal", "shift_eV": {"r²SCAN": -0.7, "HSE06": -0.72, "PBEsol": -0.67}, "agreement_between_methods": "The three methods agree on the sign. They span 0.05 eV, or 7% of their mean size.", "parts_in_r²SCAN_eV": {"initial_state": -0.73, "screening": 0.03}, "alignment_and_images_included_in_r²SCAN_eV": -0.36, "reference_sites_in_r²SCAN": [{"neighbours": "3 W at 2.52 Å", "Bader_charge_e": -0.54}]}, {"line": "W 4f", "atom": "W2", "which": "the W whose bonds the defect changes most, or one of several such, which is on or near a site of its own, 2.5 Å from the nearest part of the defect", "neighbours_in_r²SCAN": "5 Se at 2.50 to 2.54 Å and 1 Ta at 3.09 Å", "Bader_charge_in_r²SCAN_e": 0.83, "against": "the line of W in the perfect crystal", "shift_eV": {"r²SCAN": -0.52, "HSE06": -0.53, "PBEsol": -0.5}, "agreement_between_methods": "The three methods agree on the sign. They span 0.03 eV, or 6% of their mean size.", "parts_in_r²SCAN_eV": {"initial_state": -0.48, "screening": -0.04}, "alignment_and_images_included_in_r²SCAN_eV": -0.35, "reference_sites_in_r²SCAN": [{"neighbours": "6 Se at 2.52 Å", "Bader_charge_e": 1.08}]}], "structure_in_r²SCAN": {"shape": "One Ta lies on a 6-fold site of W, with 5 Se at 2.54 to 2.57 Å and 2 W at 3.09 Å. A 3-fold site of Se is empty, 2.47 Å from the Ta.", "largest_force_eV_per_Å": 0.02, "triplet_above_the_closed_shell_at_this_structure_and_k_point_eV": 1.22, "nearest_and_most_shifted_atoms": {"columns": "atom, x, y and z (Å from the defect's middle), Bader charge (e), and initial-state shift (eV; Se 3d, Ta 4f and W 4f) from its own site in the perfect crystal, or for one of the defect's own atoms from its reference", "rows": ["Ta1 -0.766 -0.444 0.858 +1.39 +0.13", "W2 0.795 2.224 0.871 +0.83 -0.48", "W3 2.325 -0.426 0.872 +0.85 -0.48", "Se4 0.793 0.457 2.642 -0.62 -0.73", "Se5 -0.877 -2.397 2.496 -0.61 -0.55", "Se6 -2.515 0.438 2.495 -0.61 -0.55", "Se7 -0.831 -2.350 -0.859 -0.65 -0.60", "Se8 -2.449 0.453 -0.860 -0.65 -0.61", "Se9 -0.808 3.197 -0.837 -0.58 -0.37", "Se10 2.366 -2.301 -0.837 -0.58 -0.37", "Se11 2.369 3.199 -0.846 -0.57 -0.33", "Se12 3.957 0.450 -0.846 -0.57 -0.33", "W13 0.781 -3.324 0.818 +1.05 -0.39", "W14 -2.487 2.336 0.816 +1.05 -0.39", "W15 -4.146 -0.507 0.791 +1.05 -0.43", "W16 -2.510 -3.340 0.794 +1.05 -0.43"]}, "references": {"Ta_W(-1)": "One Ta lies on a 6-fold site of W, with 6 Se at 2.56 Å and 2 W at 3.30 Å."}, "primitive_cell_Å": ["3.2820 0.0000 0.0000", "-1.6410 2.8423 0.0000", "0.0000 0.0000 12.9600"], "supercell_matrix": [[0, -4, 0], [1, 0, 1], [-5, -3, 0]], "nearest_image_Å": 13.1}, "run_times": ["r²SCAN relaxation in VASP, with core levels and a triplet's single point, 2 runs (119 to 120 atoms): 452 to 494 s each on 16 vCPUs (AMD EPYC, Intel Xeon).", "r²SCAN relaxation of the perfect cell in VASP, with core levels (120 atoms): 341 s on 16 vCPUs (AMD EPYC).", "r²SCAN single point in VASP, and its Bader charges in critic2, 3 runs (119 to 120 atoms): 173 to 278 s each on 16 vCPUs (AMD EPYC, Intel Xeon).", "r²SCAN single points without a core hole and with each, in VASP, from a semilocal warm-up, 4 runs (119 to 120 atoms): 311 to 902 s each on 16 vCPUs (AMD EPYC).", "HSE06 single point without a core hole, in VASP, from a semilocal warm-up, 3 runs (119 to 120 atoms): 823 to 1,426 s each on 16 vCPUs (AMD EPYC, Intel Xeon).", "HSE06 single point with a core hole, in VASP, from a semilocal warm-up, 6 runs (119 to 120 atoms): 814 to 1,460 s each on 16 vCPUs (AMD EPYC).", "PBEsol single points without a core hole and with each, in VASP, from a semilocal warm-up, 4 runs (119 to 120 atoms): 219 to 506 s each on 16 vCPUs (AMD EPYC, Intel Xeon).", "PBEsol single point without a core hole, in VASP, from a semilocal warm-up (120 atoms): 109 s on 16 vCPUs (AMD EPYC)."]}